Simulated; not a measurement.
{"material": "amorphous Si₂N₂O", "defect": "N vacancy", "method": "These results are calculated by density functional theory, in the hybrid HSE06 unless a key names another functional. The film is modelled by 6 periodic cells, with no surface, which were chosen from 32 for a low energy, a wide gap and few dangling bonds. First the learned potential PET-MAD-S 1.6 quenched 1 from the melt at about 60 K/ps, with springs to keep hot anions from pairing; learned NEP potentials quenched 5 from the melt at about 4 K/ps and a chosen density, with springs against gas molecules, and the learned PET-MAD-S 1.6 annealed those. r²SCAN then aged each by keeping whichever of over 100 local disturbances lowered it, and r²SCAN+rVV10 relaxed it to zero stress. Plain r²SCAN then relaxed its atoms once more. Each site is a random N atom of a cell. The film only relaxes about the defect, and isn't melted or annealed with it. The search can move the defect by a bond or more, and to another place at each charge. Our plane-wave PAW DFT code relaxed each charge at fixed volume and spin, first in r²SCAN (500 eV) from distorted starts and from the neighbouring charges' structures, and then in HSE06 (450 eV) from the best of those, at the k-point (¼, ¼, ¼), with Γ too for the band edges. Spin–orbit coupling and zero-point motion are left out. Charged cells have Kumagai and Oba's correction, and vertical levels that of Gake et al., both in our own code, with the film's dielectric constants from perturbation theory in r²SCAN, at Γ in one to three of its cells.", "known_error": "In our tests, mostly on vacancies, H and main-group guests in oxides and nitrides, a site's thermodynamic level in HSE06 moved by 0.05 eV in VASP at the same structures (root mean square), by 0.2 in a cell four times as large, and by 0.2 with 60% more starts, which moved a mean of six sites by 0.1. Most hardly moved, and a few by 1 eV or more. Those starts moved HSE06's vertical levels by 0.4 eV, and formation energies in both HSE06 and r²SCAN by 0.2, apart from two sites in Si₃N₄. Where we compared them, HSE06's gaps of such cells lay from about 1.5 eV under measured ones (SiO₂ and AlN) to about 1 over (Nb₂O₅), so whether a level near an edge is in a real film's gap isn't settled.", "check_against_measurements": "We found no measured level of an identified defect in an amorphous nitride. In HSE06, eleven vertical levels in amorphous oxides were 0.9 eV from measured absorption, photoemission and detrapping energies (root mean square), which misses our bar of 0.6, though an absorption also has the attraction that these leave out. The error in a change was 1.2 eV, against 2.1 for predicting none. HSE06's thermodynamic levels in two silicate glasses failed against redox potentials in melts: under 80% of pairs were in order, and changes were worse than predicting none. A melt compensates each charge and these cells don't, and the errors follow the defect's charge, by about 1 eV for each unit.", "warnings": ["Some of these results are doubtful; see the notes after them."], "definitions": "A level is the Fermi level at which two relaxed charges are equal in energy, whatever barrier lies between them. A vertical level keeps the atoms of its first charge, and has no attraction between electron and hole. Each method's edges are its own highest filled and lowest empty levels of the same cell with nothing added. They can be tail states, and they and the film's own traps can lie on the miscoordinated atoms that a fast quench leaves. U is the level at which a charge gains an electron less that at which it loses one. It is given only at sites where every carrier is on or beside the defect, so its mean needn't be the difference of the mean levels. A carrier counts as spread if under about half of it lies in a sphere of 15 atoms' volume. So small a cell can't hold a shallow, hydrogen-like state. A state with no unpaired electron is spin-restricted. Each method has its own state of each charge, which is the lowest that it found, except that one with a spread carrier has to be 0.7 eV lower to count, and one with a carrier trapped elsewhere 0.5 eV. Charges that weren't tried can be lower, as the film itself can trap further carriers. A bond is any contact within 0.45 Å of the covalent radii's sum that no third atom bridges at over 80°. Formation energies have the Fermi level at the method's own valence edge, and exchange atoms with N₂ molecules. They leave out what the glass itself gained, where undoing the defect shows a gain. That as first relaxed is of the vacancy where it was made, with no search. An atom's spin or share is that in its Voronoi cell.", "charges_tried": ["+2", "+1", "0", "−1"], "charges_left_out_as_too_large_for_the_cell": ["+3"], "site": "3 of 12", "place_angstrom": [2.05, 2.85, 5.73], "bonds_of_the_N_that_was_there_in_r2scan": "Si at 1.66, Si at 1.71, Si at 1.72 Å", "the_host_cells_atoms_by_number_of_bonds_in_r2scan": {"N": {"2": 1, "3": 42, "4": 1}, "O": {"2": 22}, "Si": {"4": 44}}, "structure_before_relaxing_made_from_the_r2scan_host": {"lattice_angstrom": [[10.882, 0.043, 0.028], [0.043, 10.531, -0.112], [0.028, -0.112, 10.928]], "positions_angstrom": {"N1": [3.54, 1.75, 7.59], "N2": [4.37, 1.35, 4.31], "N3": [6.91, 5.54, 5.62], "N4": [8.77, 7.48, 9.7], "N5": [7.25, 0.51, 3.97], "N6": [9.35, 7.92, 1.51], "N7": [2.83, 6.59, 3.69], "N8": [6.58, 8.0, 3.61], "N9": [4.87, 3.47, 5.88], "N10": [1.33, 0.74, 10.61], "N11": [2.66, 8.43, 6.0], "N12": [3.5, 10.51, 1.54], "N13": [9.22, 5.3, 0.28], "N14": [0.47, 10.29, 5.78], "N15": [8.69, 10.05, 10.65], "N16": [6.85, 6.48, 1.31], "N17": [10.92, 7.11, 3.71], "N18": [3.89, 5.09, 1.37], "N19": [2.04, 6.16, 10.32], "N20": [1.95, 9.88, 8.11], "N21": [6.34, 1.31, 6.62], "N22": [5.47, 5.63, 9.98], "N23": [1.88, 7.98, 1.6], "N24": [10.77, 5.55, 8.6], "N25": [2.93, 4.0, 3.85], "N26": [4.69, 7.68, 1.34], "N27": [8.09, 1.67, 8.77], "N28": [4.8, 7.43, 5.56], "N29": [6.72, 2.89, 4.08], "N30": [7.58, 9.65, 8.17], "N31": [10.25, -0.04, 8.55], "N32": [5.35, 5.42, 3.75], "N33": [8.02, 5.11, 8.52], "N34": [9.54, 5.86, 6.01], "N35": [0.86, 2.49, 1.92], "N36": [0.3, 8.65, 10.29], "N37": [3.69, 9.12, 3.49], "N38": [1.55, 3.73, 10.6], "N39": [7.3, 3.44, 10.73], "N40": [10.88, 4.27, 4.09], "N41": [4.73, 9.72, 7.41], "N42": [5.84, 3.13, 8.7], "N43": [8.96, 3.05, 2.29], "O44": [6.29, 0.71, 10.39], "O45": [0.34, 7.77, 7.07], "O46": [1.95, 0.72, 3.89], "O47": [6.03, 8.27, 9.91], "O48": [2.86, 8.91, 10.51], "O49": [10.34, 1.63, 4.09], "O50": [3.95, 7.26, 8.25], "O51": [1.28, 5.48, 6.0], "O52": [9.19, 1.22, 6.46], "O53": [0.64, 2.01, 7.7], "O54": [7.22, 1.41, 1.57], "O55": [8.78, 5.78, 3.1], "O56": [8.95, 8.87, 4.18], "O57": [8.04, 3.49, 6.53], "O58": [10.03, 2.57, 10.71], "O59": [1.28, 5.42, 1.89], "O60": [6.84, 9.31, 5.75], "O61": [6.55, 7.17, 7.9], "O62": [6.74, 9.43, 1.44], "O63": [3.84, 0.51, 9.84], "O64": [0.08, 9.72, 2.98], "O65": [2.2, 4.15, 8.12], "Si66": [9.97, 5.73, 4.25], "Si67": [1.35, 4.88, 9.32], "Si68": [1.69, 7.78, 10.83], "Si69": [1.44, 6.79, 2.74], "Si70": [4.1, 8.18, 6.9], "Si71": [7.39, 8.16, 8.93], "Si72": [6.05, 1.45, 4.75], "Si73": [6.26, 7.97, 1.94], "Si74": [8.14, 5.13, 6.73], "Si75": [8.88, 3.58, 0.58], "Si76": [2.27, 5.05, 0.65], "Si77": [10.57, 2.9, 3.01], "Si78": [2.83, 0.15, 0.1], "Si79": [5.19, 6.1, 0.76], "Si80": [2.08, 2.7, 7.38], "Si81": [3.43, 8.73, 1.81], "Si82": [6.05, 4.27, 4.82], "Si83": [6.04, 6.73, 4.68], "Si84": [7.97, 2.02, 7.12], "Si85": [0.76, 10.09, 9.39], "Si86": [3.78, 5.25, 3.12], "Si87": [1.28, 9.05, 6.69], "Si88": [0.08, 6.16, 6.92], "Si89": [3.43, 7.88, 4.6], "Si90": [3.47, 0.17, 8.29], "Si91": [5.33, 7.04, 9.05], "Si92": [7.73, 2.02, 2.98], "Si93": [10.62, 0.82, 7.11], "Si94": [6.78, 2.12, 9.77], "Si95": [1.5, 4.24, 4.89], "Si96": [6.36, 10.09, 7.05], "Si97": [6.67, 4.49, 9.46], "Si98": [7.17, 0.12, 0.64], "Si99": [3.39, 0.25, 3.37], "Si100": [0.43, 0.3, 4.22], "Si101": [3.54, 2.79, 4.89], "Si102": [10.03, 8.44, 3.06], "Si103": [8.55, 6.32, 1.54], "Si104": [0.7, 2.42, 0.31], "Si105": [5.05, 2.54, 7.3], "Si106": [9.27, 5.8, 9.52], "Si107": [8.68, 0.1, 9.11], "Si108": [9.56, 8.53, 10.86], "Si109": [7.42, 9.37, 4.25]}}, "gap_in_hse06_ev": 4.23, "gap_in_r2scan_ev": 3.28, "levels": [{"charges": "+2/+1", "above_valence_edge_in_hse06_ev": -0.15, "below_conduction_edge_in_hse06_ev": 4.39, "above_valence_edge_in_r2scan_ev": -0.75, "notes_on_hse06": ["Here it lies below the valence edge, so charge +2 is at best metastable.", "Here a carrier lies mainly on the film's atoms beyond the defect's first neighbours at charge +2, in a trap that the film has anyway or that the defect made, or the defect has moved."]}, {"charges": "+1/0", "above_valence_edge_in_hse06_ev": 2.01, "below_conduction_edge_in_hse06_ev": 2.23, "above_valence_edge_in_r2scan_ev": 1.25}, {"charges": "0/−1", "above_valence_edge_in_hse06_ev": 2.34, "below_conduction_edge_in_hse06_ev": 1.89, "above_valence_edge_in_r2scan_ev": 1.79}], "vertical_levels": [{"from_charge": "+1", "to_charge": "0", "above_valence_edge_in_hse06_ev": 4.18, "below_conduction_edge_in_hse06_ev": 0.05}, {"from_charge": "0", "to_charge": "+1", "above_valence_edge_in_hse06_ev": 0.41, "below_conduction_edge_in_hse06_ev": 3.82}, {"from_charge": "0", "to_charge": "−1", "above_valence_edge_in_hse06_ev": 3.4, "below_conduction_edge_in_hse06_ev": 0.83}, {"from_charge": "−1", "to_charge": "0", "above_valence_edge_in_hse06_ev": 1.29, "below_conduction_edge_in_hse06_ev": 2.95}], "u_by_charge_in_hse06_ev": {"0": 0.34}, "neutral_formation_energy_as_first_relaxed_in_hse06_ev": 3.8, "neutral_formation_energy_as_first_relaxed_in_r2scan_ev": 3.87, "states_in_hse06": [{"charge": "+2", "unpaired_electrons": 1, "carriers": "some trapped elsewhere in the film", "formation_energy_in_hse06_ev": 1.95, "formation_energy_in_r2scan_ev": 3.37, "correction_included_in_hse06_ev": 0.92, "shortest_new_or_shortened_unbridged_contacts_between_the_films_cations": ["Si80–Si101 at 2.36 Å"], "atoms_with_most_spin": [{"atom": "N35", "spin": 0.85, "from_where_the_vacancy_was_made_angstrom": 4.0, "bonds": "Si at 1.73, Si at 1.73 Å"}], "unpaired_electrons_tried_in_either_method": [1], "starts": {"HSE06": 3, "r²SCAN": 24}, "largest_force_ev_per_angstrom": 0.023, "relaxed_positions_of_atoms_that_moved_over_0.15_angstrom": {"N7": [2.57, 6.36, 3.81], "N25": [2.89, 3.92, 4.02], "N31": [10.31, 0.11, 8.54], "N35": [0.92, 2.64, 1.92], "N37": [3.48, 9.0, 3.51], "N40": [10.96, 4.46, 4.06], "O53": [0.77, 2.08, 7.23], "O54": [7.43, 1.38, 1.55], "Si69": [1.31, 6.77, 2.64], "Si77": [10.56, 3.04, 3.11], "Si80": [2.26, 2.74, 7.11], "Si89": [3.29, 7.79, 4.66], "Si95": [1.63, 4.91, 4.64], "Si101": [3.48, 2.72, 5.1]}}, {"charge": "+1", "unpaired_electrons": 0, "carriers": "on or beside the defect", "lowest_of_the_charges_tried_at_fermi_levels": "below 2.01 eV", "formation_energy_in_hse06_ev": 1.8, "formation_energy_in_r2scan_ev": 2.62, "correction_included_in_hse06_ev": 0.19, "shortest_new_or_shortened_unbridged_contacts_between_the_films_cations": ["Si80–Si101 at 2.35 Å"], "unpaired_electrons_tried_in_either_method": [0, 2], "starts": {"HSE06": 1, "r²SCAN": 27}, "largest_force_ev_per_angstrom": 0.024, "relaxed_positions_of_atoms_that_moved_over_0.15_angstrom": {"N7": [2.57, 6.36, 3.8], "N25": [2.9, 3.92, 4.03], "N31": [10.31, 0.1, 8.53], "N37": [3.49, 9.01, 3.5], "N40": [10.97, 4.45, 4.06], "O53": [0.77, 2.07, 7.22], "O54": [7.42, 1.38, 1.57], "Si69": [1.31, 6.78, 2.64], "Si80": [2.25, 2.73, 7.11], "Si89": [3.29, 7.8, 4.64], "Si95": [1.61, 4.9, 4.63], "Si101": [3.47, 2.72, 5.09]}}, {"charge": "0", "unpaired_electrons": 1, "carriers": "on or beside the defect", "lowest_of_the_charges_tried_at_fermi_levels": "above 2.01 eV and below 2.34 eV", "formation_energy_in_hse06_ev": 3.8, "formation_energy_in_r2scan_ev": 3.87, "shortest_new_or_shortened_unbridged_contacts_between_the_films_cations": ["Si80–Si101 at 2.44 Å", "Si80–Si95 at 2.51 Å"], "atoms_with_most_spin": [{"atom": "Si95", "spin": 0.27, "from_where_the_vacancy_was_made_angstrom": 1.7, "bonds": "O at 1.67, N at 1.73, N at 1.77, Si at 2.51 Å"}, {"atom": "Si101", "spin": 0.27, "from_where_the_vacancy_was_made_angstrom": 1.7, "bonds": "N at 1.71, N at 1.77, N at 1.78, Si at 2.44 Å"}, {"atom": "Si80", "spin": 0.1, "from_where_the_vacancy_was_made_angstrom": 1.3, "bonds": "O at 1.64, O at 1.66, N at 1.83, Si at 2.44, Si at 2.51 Å"}], "unpaired_electrons_tried_in_either_method": [1], "starts": {"HSE06": 1, "r²SCAN": 25}, "largest_force_ev_per_angstrom": 0.016, "relaxed_positions_of_atoms_that_moved_over_0.15_angstrom": {"N25": [2.85, 3.96, 4.07], "O51": [1.25, 5.65, 6.01], "O53": [0.74, 2.02, 7.26], "Si80": [2.14, 2.83, 7.0], "Si95": [1.42, 4.28, 5.07]}}, {"charge": "−1", "unpaired_electrons": 0, "carriers": "on or beside the defect", "lowest_of_the_charges_tried_at_fermi_levels": "above 2.34 eV", "formation_energy_in_hse06_ev": 6.15, "formation_energy_in_r2scan_ev": 5.66, "correction_included_in_hse06_ev": 0.32, "shortest_new_or_shortened_unbridged_contacts_between_the_films_cations": ["Si80–Si101 at 2.32 Å", "Si80–Si95 at 2.34 Å"], "unpaired_electrons_tried_in_either_method": [0], "starts": {"HSE06": 1, "r²SCAN": 16}, "largest_force_ev_per_angstrom": 0.026, "relaxed_positions_of_atoms_that_moved_over_0.15_angstrom": {"N25": [2.82, 3.96, 4.12], "O45": [0.26, 7.87, 7.16], "O51": [1.21, 5.75, 5.95], "O53": [0.78, 1.97, 7.32], "Si80": [2.09, 2.87, 6.87], "Si86": [3.67, 5.16, 3.23], "Si95": [1.33, 4.27, 5.15], "Si101": [3.53, 2.7, 5.05]}}], "notes_on_the_results": {"warnings": ["In Si₃N₄, in both HSE06 and r²SCAN, a longer search lowered a few sites of defects in place of N by 2 eV or more, as the network rebonded about them, so these formation energies are the least settled."]}}